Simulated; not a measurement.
{"material": "HfO2 with Cr on 18.8% of the cation sites and compensating vacancies on 4.69% of the O sites, stress-free", "series": ["HfO2 with 6 X on cation sites and 3 anion vacancies, in a cell of 32 formula units, stress-free: the element X changes", "Fluorite oxides with 6 Cr on cation sites and 3 anion vacancies, in a cell of 32 formula units, stress-free: the host changes", "HfO2 with 2n Cr on cation sites and n anion vacancies, in a cell of 32 formula units, stress-free: the number n changes"], "method": "Plane-wave PAW DFT in our DFT code, with static nuclei, in a neutral periodic cell of 32 formula units, Hf26Cr6O61. Structures were searched with the learned potential PET-MAD, which also proposed the steps, and relaxed on r²SCAN+rVV10's forces at the k-point (¼, ¼, ¼). Values in r²SCAN, PBEsol and LDA are each relaxed again in that functional, on its own lattice, and HSE06's are single points on the r²SCAN+rVV10 structures. Energies, gaps and charges are taken on four k-points that include Γ, after a search for lower electronic states, which also tries spin in the main method, and in the others if the gap is narrow. A gap is between the last filled and the first empty level there, a defect's included. The smooth cutoff is centred at 570 eV, or 510 eV in HSE06. The cell's edges are free and its angles held. The polar phase's long axis is a, its polar and spacer layers alternate along b, and its polar axis is c. Space groups are those of the pure oxides. The starting state was tested for a plateau by relaxing its atoms further, towards 0.001 eV/Å, and then its cell if they moved, and any fall of over 0.5 meV per formula unit was kept. The reversed states and any minimum on a route weren't tested so. The cations are in one fixed quasi-random arrangement. The moments of Cr start high and parallel, and there is no Hubbard U. The search for lower states seldom changes that order, though opposed moments can lie lower, and by unlike amounts in different structures. Coordinations are Hoppe's effective ones, with their weighted bond lengths. The dopants' and vacancies' sites aren't searched again in the reversed state, so it can differ in energy. Uniform reversal is a climbing elastic band on which the rows of anions along c are held in step, as is the ions' net shift along a and b. The atoms are otherwise free. A barrier is its top over the starting state. That top wasn't tested for a second unstable direction, so a lower way may lie beside it. The polarisation is half the charge that a reversal moves along c, by Berry phases. Those phases, and the images' and the reversed state's energies, are at (¼, ¼, ¼). The steepest slope is the field along c at which the band's own path would run downhill throughout. Nothing is relaxed in a field, so it only estimates the intrinsic coercive field. Real films switch by nuclei and moving walls, at lower fields.", "known_errors": ["The checks against measurements give mean differences, for r²SCAN+rVV10 unless another method is named. Our marks were set beforehand. A value's is in brackets, and changes between compositions or stresses have to be within 50% of their size, with 80% going the right way.", "The polarisation by the tetragonal route, against spontaneous ones inferred from Y-doped HfO2 films: 12% off on 3 values (mark 20%). This met our marks.", "That polarisation, against √3 times the remanent one of (111) HfO2 films with Ce, Y or Zr: 2.1 times as large on 5 values (mark 20%); the changes are 46% off; 2 of 2 go the right way. This missed our marks. A remanent value counts only the part of a film that is polar and switches.", "The steepest slope of a uniform reversal's energy against its polarisation, on the route where it's least, against the coercive fields along c of (111) HfO2 films with Ce, Y or Zr: 7.7 times as large on 5 values (mark 50%). This missed our marks. Films switch by nuclei and moving walls.", "Barriers have no measured values. Other dopants weren't checked, nor the effects of vacancies or strain.", "VASP's r²SCAN+rVV10 differs by 4% on 22 barriers (of 74 meV per formula unit on average).", "In undoped crystals, on 24 barriers (of 106 meV per formula unit on average), the differences from the RPA are 5% for r²SCAN+rVV10, 7% for r²SCAN, 5% for PBEsol, 9% for LDA and 12% for HSE06.", "The free path is searched twice, the second time harder, and the lower sound one is kept. ", "Our DFT code warns that the Berry phases' mesh is coarse, but 2×2×4 k-points changed 15 polarisations by 0.3% at most.", "Another quasi-random arrangement of the dopants changed 48 uniform barriers by 11% on average, and 37 meV per formula unit at most."], "doubts": ["Some of these results are doubtful; see the notes after them."], "starting_state": {"r²SCAN+rVV10": {"a_b_c_A": [5.176, 4.998, 5.021], "volume_per_cation_site_A3": 32.47, "by_element": {"Cr": {"coordination": 5.2, "bond_A": 1.986, "bader_charge_e": 1.87}, "Hf": {"coordination": 6.5, "bond_A": 2.115, "bader_charge_e": 2.72}, "O": {"coordination": 3.3, "bond_A": 2.094, "bader_charge_e": -1.34}}, "mean_anion_shifts_from_fluorite_A": {"tetragonal_along_a": 0.334, "polar_along_c": 0.205, "antipolar_along_c": 0.259}, "moment_muB": 18.0}, "gap_eV": {"r²SCAN+rVV10": 2.02, "HSE06": 3.91}}, "uniform_reversal": {"by the tetragonal structure": {"motion": "The threefold oxygens go back through their fluorite sites, and the same layers end polar.", "barrier_meV_per_formula_unit": null, "polarisation_uC_per_cm2": {"r²SCAN+rVV10": 39.7, "r²SCAN": 36.7, "LDA": 42.8}, "no_polarisation": {"PBEsol": "The gap falls under 0.15 eV on this route."}, "reversed_state's_energy_meV_per_formula_unit": {"r²SCAN+rVV10": 67.8, "r²SCAN": 67.5, "PBEsol": 55.5, "LDA": 62.0}, "no_field": "The r²SCAN+rVV10 band left this route.", "r²SCAN+rVV10": {"tetragonal_minimum": "none, so the band may pass by other structures", "anions'_mean_travel_against_the_cations_A": 0.441, "effective_charge_of_an_anion_over_that_travel_e": -1.91, "images": {"charge_switched_uC_per_cm2": [0.0, 3.7, 8.0, 14.9, 21.7, 25.8, 29.0, 27.1, 28.5, 28.4, 24.0, 26.4, 23.9, 16.1, 4.3, 0.4, 15.6, 42.9, 41.5, 42.2, 44.5, 52.3, 58.2, 63.7, 69.5, 74.8, 79.5], "energy_meV_per_formula_unit": [0.0, 5.0, 15.7, 31.1, 46.4, 60.9, 68.8, 71.5, 62.4, 59.9, 56.8, 69.7, 84.6, 69.4, 67.6, 55.4, 77.0, 88.6, 87.8, 88.2, 89.5, 91.2, 89.4, 84.3, 77.6, 71.0, 67.8], "largest_force_left_eV_per_A": 2.32}}, "top": {"r²SCAN+rVV10": {"a_b_c_A": [5.174, 5.019, 5.031], "volume_per_cation_site_A3": 32.66, "by_element": {"Cr": {"coordination": 5.4, "bond_A": 1.994, "bader_charge_e": 1.86}, "Hf": {"coordination": 6.2, "bond_A": 2.112, "bader_charge_e": 2.72}, "O": {"coordination": 3.2, "bond_A": 2.091, "bader_charge_e": -1.34}}, "mean_anion_shifts_from_fluorite_A": {"tetragonal_along_a": 0.299, "polar_along_c": -0.084, "antipolar_along_c": -0.164}, "moment_muB": 18.0}, "gap_eV": {"r²SCAN+rVV10": 1.94, "HSE06": 3.79}}}, "with the layers changing roles": {"motion": "The spacer layers turn polar as the polar ones turn into spacers. Halfway is the Pbcn structure, or the tetragonal one where the antipolar shift vanishes.", "barrier_meV_per_formula_unit": {"r²SCAN+rVV10": 33.8, "r²SCAN": 34.9, "PBEsol": 35.6, "HSE06": 34.2}, "polarisation_uC_per_cm2": {"r²SCAN+rVV10": 30.5, "r²SCAN": 28.2, "PBEsol": 30.3, "LDA": 34.2}, "steepest_slope_as_a_field_there_and_back_MV_per_cm": {"r²SCAN+rVV10": [11.4, 3.0], "PBEsol": [14.5, 4.0], "LDA": [14.5, 3.8]}, "reversed_state's_energy_meV_per_formula_unit": {"r²SCAN+rVV10": 28.0, "r²SCAN": 25.0, "PBEsol": 26.9, "LDA": 26.7}, "no_field": "In r²SCAN the band takes another way, or is too irregular for one.", "antipolar_shift_near_halfway_A": {"r²SCAN+rVV10": 0.14, "r²SCAN": 0.15, "PBEsol": 0.13, "LDA": 0.11}, "r²SCAN+rVV10": {"anions'_mean_travel_against_the_cations_A": 0.335, "effective_charge_of_an_anion_over_that_travel_e": -1.93, "images": {"charge_switched_uC_per_cm2": [0.0, 0.0, 1.9, 4.3, 7.6, 13.3, 20.2, 28.7, 41.4, 42.2, 42.6, 45.3, 51.9, 56.7, 60.9], "energy_meV_per_formula_unit": [0.0, 0.2, 1.3, 4.9, 12.4, 18.8, 25.3, 31.6, 34.0, 34.0, 34.1, 34.1, 32.3, 29.5, 28.0], "largest_force_left_eV_per_A": 0.07}}, "top": {"r²SCAN+rVV10": {"a_b_c_A": [5.145, 4.995, 5.03], "volume_per_cation_site_A3": 32.31, "by_element": {"Cr": {"coordination": 5.3, "bond_A": 1.99, "bader_charge_e": 1.87}, "Hf": {"coordination": 6.3, "bond_A": 2.118, "bader_charge_e": 2.72}, "O": {"coordination": 3.2, "bond_A": 2.095, "bader_charge_e": -1.34}}, "mean_anion_shifts_from_fluorite_A": {"tetragonal_along_a": 0.287, "polar_along_c": -0.027, "antipolar_along_c": 0.144}, "moment_muB": 18.0}, "gap_eV": {"r²SCAN+rVV10": 1.73, "HSE06": 3.55}}}, "across the cation planes": {"motion": "The threefold oxygens go on through a plane of cations, by the Pbcm structure. That moves charge the opposite way to the other two routes.", "barrier_meV_per_formula_unit": null, "polarisation_uC_per_cm2": {"r²SCAN+rVV10": 79.8, "r²SCAN": 80.8}, "no_polarisation": {"PBEsol": "The gap falls under 0.15 eV on this route.", "LDA": "The gap falls under 0.15 eV on this route."}, "reversed_state's_energy_meV_per_formula_unit": {"r²SCAN+rVV10": 26.8, "r²SCAN": 27.1, "PBEsol": 22.5, "LDA": 21.9}, "no_field": "In r²SCAN+rVV10 and r²SCAN the band takes another way, or is too irregular for one.", "r²SCAN+rVV10": {"anions'_mean_travel_against_the_cations_A": 0.828, "effective_charge_of_an_anion_over_that_travel_e": -2.05, "images": {"charge_switched_uC_per_cm2": [0.0, 5.1, 10.2, 17.7, 27.2, 38.9, 51.3, 64.2, 75.1, 83.5, 103.9, 122.3, 138.4, 146.7, 152.9, 156.7, 159.6], "energy_meV_per_formula_unit": [0.0, 4.7, 18.9, 45.1, 82.9, 126.3, 167.1, 183.4, 194.6, 198.6, 193.7, 176.8, 129.9, 86.7, 45.6, 30.3, 26.8], "largest_force_left_eV_per_A": 2.15}}, "top": {"r²SCAN+rVV10": {"a_b_c_A": [5.257, 4.975, 4.862], "volume_per_cation_site_A3": 31.79, "by_element": {"Cr": {"coordination": 5.2, "bond_A": 1.989, "bader_charge_e": 1.85}, "Hf": {"coordination": 6.2, "bond_A": 2.113, "bader_charge_e": 2.7}, "O": {"coordination": 3.1, "bond_A": 2.082, "bader_charge_e": -1.33}}, "mean_anion_shifts_from_fluorite_A": {"tetragonal_along_a": 0.355, "polar_along_c": 0.613, "antipolar_along_c": 0.631}, "moment_muB": 18.0}, "gap_eV": {"r²SCAN+rVV10": 1.67, "HSE06": 3.55}}}}, "lowest_free_path_found": {"no_result": "The potential's path had no summit for DFT to refine."}, "changes": {"from": "HfO2, stress-free", "the barrier to uniform reversal with the layers changing roles, in meV per formula unit": "Not compared, as the two cases' bands pass by different structures halfway.", "the polarisation that reverses by the tetragonal structure, in μC/cm²": {"r²SCAN+rVV10": -14.2, "r²SCAN": -15.5, "LDA": -14.1, "methods_agree_on_the_sign": "yes among these, but there is no value in PBEsol"}, "the polarisation that reverses across the cation planes, in μC/cm²": {"r²SCAN+rVV10": 11.6, "r²SCAN": 11.5, "methods_agree_on_the_sign": "yes among these, but there is no value in PBEsol and LDA"}}, "r²SCAN+rVV10_structure_at_the_top_with_the_layers_changing_roles": {"cell_A": [[10.289, 0.0, 0.0], [0.0, 9.989, 0.0], [0.0, 0.0, 10.06]], "fractional_positions": {"Cr": "0.0169 0.9898 0.0168; 0.2311 0.5007 0.2596; 0.4605 0.2377 0.2950; 0.5262 0.4865 0.5110; 0.4676 0.7380 0.7544; 0.7912 0.4974 0.2654", "Hf": "0.0156 0.9948 0.5342; 0.9844 0.2318 0.2509; 0.9866 0.2627 0.7436; 0.0079 0.4883 0.0182; 0.0089 0.5115 0.5038; 0.9809 0.7647 0.2788; 0.9976 0.7551 0.7757; 0.2328 0.9968 0.2653; 0.2698 0.9874 0.7572; 0.2680 0.2681 0.0390; 0.2512 0.2569 0.5198; 0.2380 0.4985 0.7628; 0.2544 0.7572 0.0105; 0.2723 0.7215 0.4961; 0.5037 0.0131 0.0110; 0.5093 0.9813 0.5226; 0.4791 0.2605 0.7749; 0.5169 0.5078 0.0253; 0.4858 0.7616 0.2529; 0.7304 0.0040 0.2591; 0.7383 0.0006 0.7619; 0.7711 0.2277 0.9973; 0.7448 0.2615 0.5034; 0.7335 0.5001 0.7659; 0.7525 0.7496 0.0197; 0.7624 0.7581 0.5324", "O": "0.1393 0.1223 0.1199; 0.0866 0.1249 0.3894; 0.1438 0.1283 0.6664; 0.1116 0.3725 0.1536; 0.1738 0.3926 0.4041; 0.0966 0.3839 0.6346; 0.1378 0.3441 0.8910; 0.1755 0.6040 0.1055; 0.1111 0.6256 0.3646; 0.1553 0.6223 0.6216; 0.0878 0.6067 0.8747; 0.0922 0.8718 0.1472; 0.1403 0.8720 0.4020; 0.1161 0.8757 0.6608; 0.1537 0.9079 0.9054; 0.3976 0.1364 0.1364; 0.3289 0.1324 0.3777; 0.4047 0.1079 0.6431; 0.3423 0.1373 0.8917; 0.3770 0.3902 0.1708; 0.4242 0.3434 0.4464; 0.3320 0.3477 0.6764; 0.3889 0.3961 0.9099; 0.4202 0.6640 0.0879; 0.3746 0.6139 0.3550; 0.4070 0.5984 0.6182; 0.3230 0.6610 0.8460; 0.3459 0.8850 0.1418; 0.3862 0.8772 0.3862; 0.3625 0.8527 0.6323; 0.4135 0.8869 0.8801; 0.6479 0.1359 0.1228; 0.5774 0.1047 0.3738; 0.6565 0.1081 0.6127; 0.6099 0.1320 0.8721; 0.6596 0.4055 0.3796; 0.5961 0.3667 0.6475; 0.6435 0.3778 0.9175; 0.6531 0.5977 0.1568; 0.6614 0.6021 0.6007; 0.5828 0.6250 0.8730; 0.5933 0.8852 0.1409; 0.6340 0.8398 0.3913; 0.6126 0.8592 0.6552; 0.6688 0.8953 0.9130; 0.8931 0.0952 0.1219; 0.8225 0.1563 0.3511; 0.9009 0.1469 0.5991; 0.8853 0.1139 0.8645; 0.8467 0.3562 0.1341; 0.9151 0.3862 0.3766; 0.8470 0.3846 0.6360; 0.8892 0.3761 0.8839; 0.9131 0.6113 0.1430; 0.8459 0.6372 0.3875; 0.9102 0.6420 0.6310; 0.8352 0.6302 0.8779; 0.8282 0.8464 0.1755; 0.8875 0.8969 0.4098; 0.8681 0.8866 0.6619; 0.9163 0.8529 0.9333"}}, "notes_on_the_results": {"doubts": ["In r²SCAN, PBEsol and LDA, the top of the route by the tetragonal structure didn't settle, so it has no value there.", "In r²SCAN+rVV10 the band by the tetragonal structure doubles back, so its top (91.0 meV per formula unit) isn't counted as this route's barrier, and nor are the other methods'.", "In r²SCAN the band with the layers changing roles turns sharply at its highest image, which thus wasn't climbing when the band ended. So that barrier is only that image's height, and may be no saddle's.", "A force of 0.73 eV/Å is left in the top of the route across the cation planes, so its energy isn't given.", "In images of the route across the cation planes, our DFT code warned of lower_energy_magnetic_state."]}, "run_times": ["tighter r²SCAN+rVV10 relaxations of the phases in our DFT code, 14 runs (93 atoms): 118 to 696 s each on 8 vCPUs (AMD EPYC, Intel Xeon).", "relaxations in our DFT code, with steps from PET-MAD, with no result as it passed its time limit, 2 runs: 36,004 to 54,004 s each on 8 vCPUs (Intel Xeon).", "one route's r²SCAN+rVV10 relaxations and elastic bands in our DFT code, with starts and steps from PET-MAD (93 atoms): 10,923 s on 16 vCPUs (AMD EPYC).", "one route's r²SCAN+rVV10 relaxations and elastic bands in our DFT code, with starts and steps from PET-MAD, 3 runs (93 atoms): 13,552 to 26,194 s each on 8 vCPUs (AMD EPYC, AMD EPYC 9755, Intel Xeon).", "a search for paths with PET-MAD, and its r²SCAN+rVV10 saddles in our DFT code, 2 runs: 852 to 1,562 s each on 16 vCPUs (AMD EPYC 9755, Intel Xeon 6975P-C).", "r²SCAN+rVV10 single points in our DFT code, with a search for lower electronic states and Bader charges (93 atoms): 2,820 s on 8 vCPUs (AMD EPYC 9755).", "the phases, bands and saddle relaxed again in r²SCAN, in our DFT code, with steps from PET-MAD (93 atoms): 23,263 s on 16 vCPUs (AMD EPYC).", "tighter r²SCAN relaxations of the phases in our DFT code (93 atoms): 1,158 s on 8 vCPUs (AMD EPYC 9755).", "r²SCAN single points in our DFT code, with a search for lower electronic states (93 atoms): 3,287 s on 8 vCPUs (AMD EPYC 9755).", "the phases, bands and saddle relaxed again in PBEsol, in our DFT code, with steps from PET-MAD (93 atoms): 33,773 s on 8 vCPUs (AMD EPYC).", "tighter PBEsol relaxations of the phases in our DFT code (93 atoms): 864 s on 8 vCPUs (AMD EPYC 9755).", "PBEsol single points in our DFT code, with a search for lower electronic states (93 atoms): 1,642 s on 8 vCPUs (AMD EPYC 9755).", "the phases, bands and saddle relaxed again in LDA, in our DFT code, with steps from PET-MAD (93 atoms): 41,571 s on 8 vCPUs (Intel Xeon).", "tighter LDA relaxations of the phases in our DFT code (93 atoms): 487 s on 8 vCPUs (AMD EPYC 9755).", "LDA single points in our DFT code, with a search for lower electronic states (93 atoms): 1,660 s on 8 vCPUs (AMD EPYC 9755).", "HSE06 single points in our DFT code, with a search for lower electronic states (93 atoms): 188 s on one H100.", "r²SCAN+rVV10 single points in our DFT code, with a search for lower electronic states and Berry phases (93 atoms): 14,401 s on 8 vCPUs (AMD EPYC 9755).", "r²SCAN single points in our DFT code, with a search for lower electronic states and Berry phases (93 atoms): 16,509 s on 8 vCPUs (AMD EPYC 9755).", "PBEsol single points in our DFT code, with a search for lower electronic states and Berry phases (93 atoms): 8,701 s on 8 vCPUs (AMD EPYC 9755).", "LDA single points in our DFT code, with a search for lower electronic states and Berry phases (93 atoms): 7,555 s on 8 vCPUs (AMD EPYC 9755).", "r²SCAN+rVV10 single points in our DFT code, with a search for lower electronic states, 2 runs (93 atoms): 604 to 1,425 s each on 8 vCPUs (AMD EPYC)."]}